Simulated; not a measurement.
{"formula": "InTi4N3", "space_group": "P6_3/mmc", "property": "band gap", "method": {"name": "HSE06, without phonons or spin–orbit coupling, but for the values that name the coupling", "program": "dft", "known_error": "In our tests HSE06 closed several narrow gaps, of up to 0.3 eV, and an optical one of 0.75 eV. A zero can also be false where the real crystal has a lower symmetry."}, "notes": ["The calculation keeps the crystal's symmetry, so it could miss a gap that needs orbitals or charges to order, or atoms to pair.", "The change that spin–orbit coupling makes to the gap is from HSE06 made self-consistent with it."], "values": {"band_gap_eV": 0.0, "band_gap_with_spin_orbit_eV": 0.0}, "structure": {"cell": {"a": 3.02, "c": 23.909}, "sites": [["In", "2c", "1/3", "2/3", 0.25], ["Ti", "4e", 0, 0, 0.1492], ["Ti", "4f", "1/3", "2/3", 0.0523], ["N", "2a", 0, 0, 0], ["N", "4f", "1/3", "2/3", 0.6026]], "relaxed_in": "r²SCAN", "starting_structure": "a calculated one, made by putting other elements into a structure from the Materials Project or the Crystallography Open Database and relaxing it with the learned potential PET-OMat"}, "ground_state": {"method": "r²SCAN", "program": "dft", "energy_above_hull_meV_per_atom": 0, "band_gap_eV": 0.0, "magnetic_order": "none"}, "notes_on_the_results": {"notes": ["The valence and conduction bands overlap, by at least 0.37 eV.", "With the coupling, the valence and conduction bands overlap, by at least 0.35 eV."]}, "run_times": {"this_property": ["HSE06 single point with band energies (16 atoms, 162 k-points, bands at 10 k-points): 3.2 min on 16 vCPUs (AMD EPYC).", "HSE06 single point (16 atoms, 162 k-points): 38 s on 16 vCPUs (AMD EPYC).", "r²SCAN+SOC single point with band energies (16 atoms, 242 k-points, with a search for the band edges over many further k-points): 44 s on 16 vCPUs (AMD EPYC).", "HSE06+SOC single point with band energies (16 atoms, 162 k-points, bands at 3 k-points): 16 min on 32 vCPUs (AMD EPYC).", "Together these used 9.9 vCPU-hours."]}}